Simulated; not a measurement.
{"formula": "NaAmO2(CO3)", "space_group": "P6_3/mmc", "property": "relaxed structure and formation energy", "method": {"name": "r²SCAN", "program": "dft", "known_error": "On compounds of Pa to Cm in our tests, with or without rVV10, it missed over 50 measured formation enthalpies by 0.07 to 0.08 eV per atom and 147 volumes by 2.2% on average."}, "notes": ["DFT took every step of the relaxation. No distortion of lower symmetry was looked for, except any that an order of spins or orbitals brings, so the crystal may be unstable against one.", "The values with spin–orbit coupling rest on a further run, with no atom moved and the spins started along c. All the others leave it out. With Pa to Cm we haven't tested the coupling's effect on the formation energy against measurement, and it can differ much between functionals and between programs.", "The hull is built from a list of measured and predicted phases of these elements, in the same method. Most of those were relaxed by a learned potential and then loosely by DFT, which in a few left the potential's cell as it was.", "In our tests the cohesive energies of Th to Cm missed by up to 1 eV per atom.", "The density takes Am's mass number as 243.", "A label such as O1 counts that element's sites, in the structure's order.", "Nearly all the compounds of Am from which the hull is built are copies of like elements' compounds, so a missing competing phase is likelier than usual.", "A partly filled 5f shell has several states in r²SCAN, and a calculation can end in one that is up to 0.1 eV per atom above the lowest, with another gap and another ranking of the magnetic orders. In our tests against measurement, r²SCAN bound trivalent americium too weakly, by about 0.8 eV for each Am atom, and tetravalent by 0.4. So it can make americium divalent where it really isn't.", "The moments on americium are the spins alone, without the orbital moment, which opposes the spin and is usually as large or larger. The real moments on americium, and their order, may be quite different, or they may vanish.", "Americium has no stable isotope, so this crystal is radioactive.", "Its two gaps alone don't show whether spin–orbit coupling has inverted the bands.", "r²SCAN can choose the wrong magnetic order, or give one to a crystal that really has none."], "caution": "Some of these results are doubtful; see the notes after them.", "structure": {"cell": {"a": 5.078, "c": 9.183}, "sites": [["Na", "2a", 0, 0, 0], ["Am", "2c", "1/3", "2/3", 0.25], ["C", "2d", "1/3", "2/3", 0.75], ["O", "4f", "1/3", "2/3", 0.0545], ["O", "6h", 0.8128, 0.6256, 0.25]], "relaxed_in": "r²SCAN", "before_relaxation": {"source": "a guess, made by putting other elements into a known structure and scaling its cell", "space_group": "P6_3/mmc", "cell": {"a": 5.078, "c": 10.374}, "sites": [["Na", "2a", 0, 0, 0], ["Am", "2c", "1/3", "2/3", 0.25], ["C", "2d", "1/3", "2/3", 0.75], ["O", "4f", "1/3", "2/3", 0.065], ["O", "6h", 0.811, 0.622, 0.25]]}}, "values": {"formation_energy_eV_per_atom": -2.074, "energy_above_hull_meV_per_atom": 79, "cohesive_energy_eV_per_atom": 5.22, "band_gap_eV": 0.08, "gap_is_direct": false, "least_direct_gap_eV": 0.32, "density_g_per_cm3": 5.8, "volume_Å3_per_atom": 12.81, "magnetic_order": "ferromagnetic", "kind_of_order_is_decided_in_this_method": false, "net_moment_μB_per_formula_unit": 4.0, "formation_energy_with_spin_orbit_eV_per_atom": -2.117, "band_gap_with_spin_orbit_eV": 0.11, "dimensions_of_bonding": 3, "is_polar": false, "nearest_neighbours_Å": {"C–O": 1.29, "Am–O": 1.8, "Na–O": 2.82}, "neighbours": {"Na": "12 O (6 at 2.82 and 6 at 2.97 Å) [NaO₁₂ icosahedron]", "Am": "8 O (2 at 1.80 and 6 at 2.55 Å, the nearest two 180° apart) [distorted AmO₈ hexagonal bipyramid]", "C": "3 O at 1.29 Å", "O1": "1 Am at 1.80 Å and 3 Na at 2.97 Å", "O2": "1 C at 1.29 Å, 2 Am at 2.55 Å and 2 Na at 2.82 Å"}, "shortest_distances_of_other_pairs_Å": {"Na–Am": 3.72}, "lowest_mixture_of_other_formulas": [{"formula": "Na4AmO2(CO3)3", "space_group": "P-3c1", "share_of_atoms": 0.475, "formation_energy_eV_per_atom": -1.941, "structure_is_by_analogy": true}, {"formula": "NaAm(CO3)2", "space_group": "Pmc2_1", "share_of_atoms": 0.25, "formation_energy_eV_per_atom": -2.138, "structure_is_by_analogy": true}, {"formula": "AmO2", "space_group": "Fm-3m", "share_of_atoms": 0.225, "formation_energy_eV_per_atom": -3.092}, {"formula": "O2", "space_group": "C2/m", "share_of_atoms": 0.05, "formation_energy_eV_per_atom": -0.028, "structure_is_from": "the Materials Project"}], "energy_above_that_mixture_meV_per_atom": 79}, "notes_on_the_results": {"notes": ["Through its 12 O, Na shares faces with 2 Na and 6 Am, edges with 6 Na, and corners with 6 C. Through its 8 O, Am shares faces with 6 Na, edges with 3 C, and corners with 6 Am. Through its 3 O, C shares edges with 3 Am, and corners with 6 Na.", "The formation energy is relative to bcc Na, distorted double hcp Am (antiferromagnetic in r²SCAN, unlike the real metal), graphite and O₂ molecules.", "Another structure of this formula, one built by analogy with a form of NaNpCO₅, in space group Pmn2_1, lies 11 meV per atom below the crystal. That structure has a formation energy of −2.085 eV per atom and 13.9 Å³ per atom, and is listed with 16 atoms in its primitive cell. On its own mesh of k-points, that structure's gap is 0.4 eV in r²SCAN (a full calculation may find another magnetic order, and a gap that differs by about 1 eV).", "The magnetic order is undecided, since the lowest states are too close to rank with confidence.", "A distortion to a lower symmetry strains the crystal by up to 1.0% and shifts atoms by up to 0.02 Å, which is averaged out in the structure that is given. Before that averaging, Am has 8 O (2 at 1.80 and 6 at 2.52 to 2.56 Å).", "The band gap is indirect, from Γ to a point near k = (0.29, 0.29, 0). Both edges of the gap belong to the majority spin. The least direct gap within one spin lies at Γ. r²SCAN puts the filled 5f levels of americium too high and the empty ones too low, so the real gap may be much wider than r²SCAN's, as it was by 1.5 to 2 eV in our tests of three dioxides. Here k is in the reciprocal axes of the conventional cell."]}, "run_times": {"relaxation_and_ground_state": ["r²SCAN single point, 12 runs (16 atoms, spin-polarised): from 29 s (196 k-points, light settings) to 86 s (144 k-points, light settings) on 4 vCPUs, summing to 10 min.", "r²SCAN single point, 32 runs (spin-polarised): from 25 s (32 atoms, 72 k-points, light settings) to 2.3 min (32 atoms, 300 k-points) on 16 vCPUs (Intel Xeon), summing to 34 min.", "r²SCAN relaxation, 8 runs (spin-polarised): from 43 s (16 atoms, 256 k-points, 2 steps) to 4.7 min (32 atoms, 54 k-points, 13 steps) on 16 vCPUs (Intel Xeon), summing to 17 min.", "r²SCAN single point with band energies, 3 runs (16 atoms, spin-polarised): from 26 s (144 k-points, bands at 19 k-points) to 1.9 min (500 k-points, bands at 11 k-points) on 16 vCPUs (Intel Xeon), summing to 3.4 min.", "r²SCAN+SOC single point with band energies, 2 runs (16 atoms, 144 k-points): 3.0 min (bands at 19 k-points) and 4.4 min (with a search for the band edges over many further k-points) on 16 vCPUs (Intel Xeon).", "Together these used 17 vCPU-hours."]}}